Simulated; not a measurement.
{"formula": "La3RuSi3", "space_group": "C2/m", "property": "electric field gradients and quadrupole couplings", "method": {"name": "r²SCAN", "program": "dft", "known_error": "In our tests on 74 crystals, none a known magnet or with a U, 83 quadrupole couplings lay typically 10% from the measured ones, but small ones can be far off, and in four salts with nearly degenerate d orbitals Fe's Mössbauer splittings were mostly 1.6 to 3 times too large."}, "notes": ["The gradients are for atoms at rest. Vzz is the tensor's principal value of largest size. A coupling is the size of eQVzz/h, for the isotope's tabulated quadrupole moment Q (Stone, IAEA, INDC(NDS)-0833, 2021). A site's number counts its element's sites in the structure's order.", "The gradients are those of the magnetic state, whose order, uneven filling of the orbitals or slight distortion can give a site a gradient or an asymmetry that the structure's symmetry forbids. Where it makes a site's atoms differ, the largest is given. An NQR line leaves out the hyperfine field of that order, which would split it.", "The remaining notes are on the crystal's structure and ground state.", "r²SCAN can give a metal moments that are too large, or that the real one lacks, and can choose the wrong order."], "caution": "Some of these results are doubtful; see the notes after them.", "values": {"sites": {"La1": {"Vzz_1e21_V_per_m2": 7.57, "asymmetry": 0.94, "Vzz_axis": "at 55° to its shortest bond (to Si)", "isotope": "139La", "quadrupole_coupling_size_MHz": 37.7, "highest_NQR_line_MHz": 7.3}, "La2": {"Vzz_1e21_V_per_m2": -4.36, "asymmetry": 0.48, "Vzz_axis": "at 55° to its shortest bond (to Si)", "isotope": "139La", "quadrupole_coupling_size_MHz": 21.7, "highest_NQR_line_MHz": 4.54}, "La3": {"Vzz_1e21_V_per_m2": -4.83, "asymmetry": 0.71, "Vzz_axis": "towards a neighbouring Si", "isotope": "139La", "quadrupole_coupling_size_MHz": 24.0, "highest_NQR_line_MHz": 4.87}, "Ru": {"Vzz_1e21_V_per_m2": -3.59, "asymmetry": 0.63, "isotope": "101Ru", "quadrupole_coupling_size_MHz": 39.9, "highest_NQR_line_MHz": 11.2}, "Si1": {"Vzz_1e21_V_per_m2": 3.39, "asymmetry": 0.5}, "Si2": {"Vzz_1e21_V_per_m2": -2.7, "asymmetry": 0.88}, "Si3": {"Vzz_1e21_V_per_m2": 3.14, "asymmetry": 0.27}}}, "structure": {"cell": {"a": 11.555, "b": 4.371, "c": 14.252, "beta": 112.45}, "sites": [["La", "4i", 0.0218, 0, 0.3789], ["La", "4i", 0.104, 0, 0.9202], ["La", "4i", 0.2494, 0, 0.2256], ["Ru", "4i", 0.2598, 0, 0.5836], ["Si", "4i", 0.3369, 0, 0.4516], ["Si", "4i", 0.4013, 0, 0.9245], ["Si", "4i", 0.434, 0, 0.7572]], "relaxed_in": "r²SCAN", "starting_structure": "a calculated one from the Alexandria database"}, "ground_state": {"method": "r²SCAN", "program": "dft", "energy_above_hull_meV_per_atom": 44, "magnetic_order": "antiferromagnetic", "kind_of_order_is_decided_in_this_method": false}, "notes_on_the_results": {"notes": ["At Ru, Si1, Si2 and Si3, a coarser mesh of k-points may change the gradient by up to a quarter, or by 0.04 × 10²¹ V/m² where it is small.", "Where the asymmetry is near 1, Vzz's sign and axis say little.", "The remaining notes are on the crystal's structure and ground state.", "The magnetic order is undecided, since the lowest states are too close to rank with confidence."]}, "run_times": {"this_property": ["r²SCAN single point with electric field gradients, 2 runs (28 atoms, spin-polarised): 73 s (80 k-points) and 96 s (144 k-points) on 16 vCPUs (AMD EPYC)."]}}